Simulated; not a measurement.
{"formula": "VWP2", "space_group": "Pmc2_1", "property": "electric field gradients and quadrupole couplings", "method": {"name": "r²SCAN", "program": "dft", "known_error": "In our tests on 74 crystals, none a known magnet or with a U, 83 quadrupole couplings lay typically 10% from the measured ones, but small ones can be far off, and in four salts with nearly degenerate d orbitals Fe's Mössbauer splittings were mostly 1.6 to 3 times too large."}, "notes": ["The gradients are for atoms at rest. Vzz is the tensor's principal value of largest size. A coupling is the size of eQVzz/h, for the isotope's tabulated quadrupole moment Q (Stone, IAEA, INDC(NDS)-0833, 2021). A site's number counts its element's sites in the structure's order.", "Spin–orbit coupling is left out, which can move the gradients at and beside W. In our tests it moved some heavy elements' by next to nothing, and Bi's in Bi₂Se₃ by over half.", "We haven't compared a gradient at W with measurement, so the known error doesn't cover it.", "The gradients are those of the magnetic state, whose order, uneven filling of the orbitals or slight distortion can give a site a gradient or an asymmetry that the structure's symmetry forbids. Where it makes a site's atoms differ, the largest is given. An NQR line leaves out the hyperfine field of that order, which would split it."], "caution": "Some of these results are doubtful; see the notes after them.", "values": {"sites": {"V": {"Vzz_1e21_V_per_m2": 2.61, "asymmetry": 0.82, "Vzz_axis": "along a", "isotope": "51V", "quadrupole_coupling_size_MHz": 3.28, "highest_NQR_line_MHz": 0.654}, "W": {"Vzz_1e21_V_per_m2": 17.2, "asymmetry": 0.29}, "P1": {"Vzz_1e21_V_per_m2": -3.31, "asymmetry": 0.3}, "P2": {"Vzz_1e21_V_per_m2": -3.55, "asymmetry": 0.82}}}, "structure": {"cell": {"a": 3.236, "b": 6.169, "c": 5.607}, "sites": [["V", "2a", 0, 0.0616, 0], ["W", "2b", 0.5, 0.4383, 0.0166], ["P", "2a", 0, 0.3099, 0.3202], ["P", "2b", 0.5, 0.1755, 0.6981]], "relaxed_in": "r²SCAN", "starting_structure": "a guess, made by putting other elements into another crystal's structure, and relaxing or resizing it with learned potentials"}, "ground_state": {"method": "r²SCAN", "program": "dft", "energy_above_hull_meV_per_atom": 52, "magnetic_order": "antiferromagnetic", "kind_of_order_is_decided_in_this_method": false}, "notes_on_the_results": {"notes": ["By Löwdin's projections, V's d orbitals hold 4.05 electrons, and dxy + dx²−y² − (dxz + dyz)/2 − dz² is +0.04, with z along the axis of Vzz. These counts move charge from anions to cations, so they compare only between sites with like neighbours, and to about 0.03 electron. A positive imbalance makes Vzz more positive, but uneven p orbitals, which aren't counted, often outweigh it.", "At W, P1 and P2, a coarser mesh of k-points may change the gradient by up to a quarter, or by 0.04 × 10²¹ V/m² where it is small.", "Where the asymmetry is near 1, Vzz's sign and axis say little.", "The remaining notes are on the crystal's structure and ground state.", "The crystal lies 52 meV per atom above another structure of this formula, one from our own calculations in space group P6_3/mmc.", "The magnetic order is undecided, since the lowest states are too close to rank with confidence. DFT often gives a metal weak moments that the real one lacks, so this one's may not be real."]}, "run_times": {"this_property": ["r²SCAN single point with electric field gradients, 2 runs (16 atoms, spin-polarised): 75 s (420 k-points) and 2.7 min (784 k-points) on 16 vCPUs (Intel Xeon).", "r²SCAN single point (16 atoms, 420 k-points, spin-polarised): 33 s on 16 vCPUs (AMD EPYC).", "Together these used 72 vCPU-minutes."]}}